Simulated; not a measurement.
{"step": "SiH2I2* → SiHI2* + H*", "covered_by": "acac*, 4 in the cell, or 2.6 a nm²", "abbreviations": {"acac": "acetylacetonate, C5H7O2"}, "face": "CoSi(100)", "about": "Part of a network of reactions for the thermal atomic layer deposition of CoSi on itself. The slab was cut from the crystal at rev-vdW-DF2's lattice (a = 4.419 Å), and is 7.5 Å thick, with its lowest 50% of atoms held and Co and Si outermost. In rev-vdW-DF2 it had the lowest surface energy, by only 1 to 3%, of 29 endings of 6 low-index faces that aren't polar, each in its smallest cell, at chemical potentials midway between those of the film's equilibria with its two neighbouring solids. In rev-vdW-DF2's tests of this slab with Cl, CO and an adatom, a finer k-mesh than the energies' moved an energy of adsorption by up to 0.008 eV (0.5%), a wider cell (where the site was the same) by 0.005 eV (0.3%), and more held layers by 0.01 eV (0.7%), where the percentages are of those energies' mean size. The clean slab has no moment in rev-vdW-DF2, but r²SCAN+rVV10 has a magnetic state that is 20 meV an atom lower, which isn't used.", "method": "Plane-wave PAW DFT in our DFT code. rev-vdW-DF2 made the structures and vibrations, from starts that learned potentials proposed, and r²SCAN+rVV10, optB88-vdW and RPBE are single points on those structures. optB88-vdW is close kin to rev-vdW-DF2, so their agreement shows little. RPBE has no dispersion, so it binds large fragments too weakly, to the slab and to each other. A star marks what is adsorbed. Energies are electronic, with no zero-point energy unless they say so. PET-MAD ran with D3 dispersion. The slab is Co64Si64, with its lowest 64 atoms held, in a cell of 1.56 nm² by 25 Å, with a dipole correction. Its k-mesh is 2×2 shifted for structures and 2×2 shifted for energies, which are extrapolated from a Gaussian smearing of 0.2 eV. Each energy had a search for lower electronic states. rev-vdW-DF2's also tested for a magnet, and the other methods have spin only where it found one. In a bond or a structure the slab's atoms are marked (s) and the layer's (l), and z is from the slab's highest atom under the layer alone. Atoms count as bonded within 1.22 times the sum of their covalent radii plus 0.1 Å, and hollows of different stacking aren't told apart. Wavenumbers are with the slab held still, so by the reduced mass the stretch of a bond to one of its atoms is too low, by up to about half where that atom is much the lighter. The layer is held still too, so the stretch of a heavy atom's bond to one of its light atoms can be several times too low. The layer's copies are spectators, and whatever the equation names is added to them. Every structure has that same count, which stay whole on the slab but are arranged anew, and its energy is taken against the layer alone, as its own search arranged it, which needn't be the lowest way. What is added can squeeze the spectators into the rest of a small cell, which can cost more than on a wide face at this coverage. Only a metal atom that is added, bare or in a complex, may bond to spectators, and not if one of its ligands is their like. Any other bond to one counts as another species, and so as another step. Whether such a layer would form, or last at a process's temperature, isn't tested here. Each reactant and product is at its lowest found, in a cell of its own with the whole layer. But SiH2I2* was sought by landing the free molecule, so a lower form may lie behind a barrier. A path may pass through such a form, and the values still count from the given one.", "the_layer_alone_in_rev-vdW-DF2": {"copies_by_their_bonds": {"C to 1 Co (×3); O to 1 Si (×2)": 1, "C to 1 Co (×2); O to 1 Si (×2)": 1, "C to 1 Co; C to 1 Co and 1 Si; O to 1 Si (×2)": 1, "O to 1 Co; O to 1 Si": 1}}, "search": "The learned potential PET-MAD began 18 scans and 40 guesses with the bonds half made, tried tops in 64 further arrangements of the spectators, and refined the lowest. Another search began from a low pose of SiH2I2* that DFT had relaxed. DFT tried only the lowest few paths, and a lower one may exist. Moves between sites, of the spectators too, are taken to be faster than the step.", "known_errors": ["Against 15 barriers of small molecules on Ru, Rh, Ir and NiAl, derived from measurements (three are those of functionals that match molecular beams, one of them RPBE), the mean absolute error was 0.41 eV (46% of the mean size) in rev-vdW-DF2, 0.50 (55%) in r²SCAN+rVV10, 0.35 (39%) in optB88-vdW and 0.16 (18%) in RPBE. On average rev-vdW-DF2 put the 7 from the gas 0.56 eV (77%) too low, the 5 splittings on the surface 0.29 eV (31%) too low and the 3 recombinations 0.28 eV (22%) too high. In rev-vdW-DF2, 29 differences between them of over 0.2 eV (0.87 on average) were 58% off, and 86% had the right sign. So rev-vdW-DF2 missed our pass mark (0.2 eV and 25%, with differences under 50% off and 85% right in sign). RPBE met it. Trends between faces are barely tested. No measured case had a halogen, a precursor or a large ligand, or was on Mo or a silicide.", "That check is of clean faces. Among spectators only two values were checked, water's binding among O on Ru and CO's barrier to burning among O on Rh (with 0.44 of a layer, against the measured 0.5), and the mean absolute error was 0.18 eV (20% of the mean size) in rev-vdW-DF2, 0.33 (37%) in r²SCAN+rVV10, 0.18 (21%) in optB88-vdW and 0.27 (30%) in RPBE. These are too few for a pass.", "A lower arrangement may exist. A fragment that is no step's reactant has seldom had such a start.", "Of 161 random states and tops on covered faces, a search twice as long from another seed found one lower by over 0.1 eV for 29 (18%), by 1.12 eV at most, and only a higher one for 25. It found one for 1 of the 2 that had none.", "In 14 random cases with no spin in the narrower cells, VASP's r²SCAN+rVV10 gave the saddles' heights over their two ends within 0.008 eV of this program's on average (1.0% of their mean size), and 0.04 eV at worst."], "outcome": "The top is a saddle that was converged on DFT's forces, with a negative curvature along its mode. DFT relaxations from its two sides gave the structures before and after it. Those could stop at 0.05 eV/Å, so either may be a shelf and no true minimum.", "top_above_the_reactants_eV": {"covered": {"rev-vdW-DF2": 0.18, "r²SCAN+rVV10": 0.2, "optB88-vdW": 0.21, "RPBE": 0.17, "range": "0.04 eV, 21% of their mean size (0.03 eV without RPBE)"}, "clean": {"rev-vdW-DF2": 0.61, "r²SCAN+rVV10": 0.73, "optB88-vdW": 0.56, "RPBE": 0.61}}, "top_above_the_free_molecule_eV": {"covered": {"rev-vdW-DF2": -0.92, "r²SCAN+rVV10": -0.99, "optB88-vdW": -1.07, "RPBE": 0.36, "range": "1.43 eV, 171% of their mean size (0.15 eV without RPBE)", "signs": "differ, but only by RPBE's"}, "clean": {"rev-vdW-DF2": -1.89, "r²SCAN+rVV10": -2.0, "optB88-vdW": -1.84, "RPBE": -0.61}}, "top_above_the_products_eV": {"covered": {"rev-vdW-DF2": 0.34, "r²SCAN+rVV10": 0.49, "optB88-vdW": 0.36, "RPBE": 0.14, "range": "0.35 eV, 105% of their mean size (0.15 eV without RPBE)"}, "clean": {"rev-vdW-DF2": 0.84, "r²SCAN+rVV10": 1.01, "optB88-vdW": 0.65, "RPBE": 0.77}}, "reaction_energy_eV": {"covered": {"rev-vdW-DF2": -0.16, "r²SCAN+rVV10": -0.28, "optB88-vdW": -0.15, "RPBE": 0.02, "range": "0.30 eV, 197% of their mean size (0.13 eV without RPBE)", "signs": "too near zero to tell"}, "clean": {"rev-vdW-DF2": -0.23, "r²SCAN+rVV10": -0.28, "optB88-vdW": -0.1, "RPBE": -0.15}}, "rise_of_the_top_from_the_clean_face_eV": {"rev-vdW-DF2": 0.98, "r²SCAN+rVV10": 1.0, "optB88-vdW": 0.77, "RPBE": 0.97, "range": "0.23 eV, 25% of their mean size (0.23 eV without RPBE)", "signs": "agree"}, "entrance": "PET-MAD pressed the molecule through the layer onto the slab and lifted it off in several ways, and DFT relaxed only the highest point of the lowest one or two, with the height of its centre held and springs that keep its bonds from stretching far, which can raise it. A point whose layer then moved by over 0.8 Å is passed over, so the easiest way in may be lower. It lay 6.6 Å from the slab, and at 1.25 eV against the free molecule in rev-vdW-DF2. It was still 1.5 Å above the layer there, so that energy probably comes from bending the molecule or rearranging the layer, which weren't told apart. It may be a real cost of getting ready to bind, or may be the search's. The layer moved by up to 0.5 Å in that relaxation, so a point further in may lie higher.", "rates": {"about": "By transition-state theory, at kT/h over the highest in free energy of the top and the two sides, with no tunnelling, diffusion or count of equivalent paths. Where two fragments meet, a constant is per site, and is to be multiplied by both coverages. The adsorbate's atoms vibrate harmonically on a rigid slab, with imaginary modes and those under 50 cm⁻¹ raised to that, which understates the entropy of what is loosely bound. They leave out the layer's own vibrations and the entropy of its arrangements.", "°C": [200, 300, 400], "forward": {"rev-vdW-DF2_zero_point_change_to_the_top_eV": -0.05, "rev-vdW-DF2_prefactor_over_the_top_at_300_°C_per_s": "1.2e+13", "log10_rate_constant_per_s": {"rev-vdW-DF2": [11.7, 12.0, 12.2], "r²SCAN+rVV10": [11.4, 11.8, 12.0], "optB88-vdW": [11.4, 11.7, 12.0], "RPBE": [11.8, 12.0, 12.2], "range": [0.4, 0.3, 0.2], "range_without_RPBE": [0.3, 0.3, 0.2]}}, "backward": {"rev-vdW-DF2_zero_point_change_to_the_top_eV": -0.06, "rev-vdW-DF2_prefactor_over_the_top_at_300_°C_per_s": "7.6e+12", "log10_rate_constant_per_s": {"rev-vdW-DF2": [9.8, 10.4, 10.8], "r²SCAN+rVV10": [8.3, 9.1, 9.7], "optB88-vdW": [9.6, 10.3, 10.7], "RPBE": [11.9, 12.1, 12.3], "range": [3.6, 3.0, 2.6], "range_without_RPBE": [1.5, 1.3, 1.1]}}, "from_the_gas": {"about": "Of an ideal gas that is trapped at every collision, and then either leaves or takes this step, on 15 sites a nm². It assumes a free way to where the path begins, which may be a ready hole in the layer, so the real chance may be orders of magnitude lower.", "collisions_per_site_and_s_at_10_Pa": [4800.0, 4400.0, 4000.0], "log10_chance_per_collision_if_the_way_in_is_free": {"rev-vdW-DF2": [0.0, 0.0, 0.0], "r²SCAN+rVV10": [0.0, 0.0, 0.0], "optB88-vdW": [0.0, 0.0, 0.0], "RPBE": [-8.3, -7.5, -6.9], "range": [8.3, 7.5, 6.9], "range_without_RPBE": [0.0, 0.0, 0.0]}}}, "in_rev-vdW-DF2": {"apart": {"SiH2I2*": "I to 1 Co; Si to 1 Co and 1 Si; H to 1 Co", "H*": "H to 2 Co", "SiHI2*": "Si to 1 Co"}, "along_the_path": {"before": {"eV_against_the_top_on_the_structures_mesh": -0.18, "parting_Si2–H3_Å": 1.82, "bonded": "I to 1 Co; Si to 1 Co and 1 Si; H to 1 Co"}, "top": {"eV_against_the_top_on_the_structures_mesh": 0.0, "parting_Si2–H3_Å": 2.65, "bonded": "I to 1 Co; Si to 1 Co and 1 Si; H to 1 Co"}, "after": {"eV_against_the_top_on_the_structures_mesh": -0.03, "parting_Si2–H3_Å": 2.92, "bonded": "I to 1 Co; Si to 1 Co and 1 Si; H to 2 Co"}}, "at_the_top": {"bonds_to_the_slab_Å": {"I1–Co(s)": [2.59], "Si2–Co(s)": [2.23], "Si2–Si(s)": [2.69], "H3–Co(s)": [1.53]}, "own_bonds_Å": {"I1–Si2": 2.7, "Si2–H4": 1.51, "Si2–I5": 2.58}, "bader_charge_e": -0.33, "bader_charges_e": {"I1": -0.29, "Si2": 1.24, "H3": -0.15, "H4": -0.65, "I5": -0.47}, "work_function_eV": {"the_layer_alone": 3.63, "with_it": 3.72}, "wavenumbers_cm-1": "342i 32 56 64 76 91 113 204 237 346 383 599 721 1744 2026", "to_the_nearest_spectators_Å": ["I5–H(l) 2.76", "I1–H(l) 2.89", "Si2–O(l) 3.01"], "structure_Å": "I1 0.00 0.00 2.24; Si2 2.02 1.77 1.93; H3 2.01 4.14 0.76; H4 3.05 0.74 2.31; I5 1.92 2.65 4.36; Co(s) -0.90 -0.28 -0.17; Si(s) 3.16 0.72 -0.26; Co(s) 2.12 2.84 -0.02; H(l) 2.96 5.12 3.76; H(l) -1.81 -2.25 2.34; O(l) -0.49 3.43 1.75"}}, "notes": ["Some of the clean face's values are from a cell of another width.", "On the clean face, the Si–H distance is already 2.03 Å in the minimum before the saddle, which is past what counts as a bond. ", "In RPBE the reactant lies above the free molecule at this structure, so barriers and rates from that state mean little there."], "doubts": ["Some of these results are doubtful; see the notes after them."], "notes_on_the_results": {"doubts": ["On PET-MAD 8 of 56 starts of SiH2I2* broke up, so it may split where it reaches the slab, as most of those starts put it in a ready hole in the layer. Its state is only the lowest that stayed whole.", "In rev-vdW-DF2 1 of 4 starts of SiH2I2* on the clean face didn't stay as they were. The lowest of those became SiHI2* + H*, 0.06 eV below the given state, which may be short-lived.", "On PET-MAD 35 of 112 starts of SiH2I2* on the clean face broke up, so it may split as it lands. Its state is only the lowest that stayed whole."]}, "run_times": ["a search for a fragment's layers with the learned potential PET-MAD (268 atoms): 9,609 s on 16 vCPUs (AMD EPYC).", "anneals by molecular dynamics, and relaxations with a learned potential, and not DFT (184 atoms): 136 s on one shared H100.", "relaxations with a learned potential, and not DFT (184 atoms): 2 s on one shared H100.", "rev-vdW-DF2 relaxation of a slab in our DFT code, 4 runs (184 atoms): 421 to 984 s each on 16 vCPUs (AMD EPYC).", "rev-vdW-DF2 single point on a slab in our DFT code, with a search for lower electronic states, 4 runs (184 to 189 atoms): 63 to 5,245 s each on 16 vCPUs (AMD EPYC, Intel Xeon).", "a search for a fragment's poses with the learned potential PET-MAD (133 atoms): 1,487 s on 16 vCPUs (AMD EPYC).", "a search for a step's saddles with the learned potential PET-MAD, 3 runs (133 to 189 atoms): 1,823 to 3,607 s each on 16 vCPUs (AMD EPYC, Intel Xeon).", "a search for a fragment's poses among spectators with the learned potential PET-MAD (189 atoms): 2,476 s on 16 vCPUs (AMD EPYC).", "rev-vdW-DF2 search for a saddle and its ends in our DFT code, with the learned potential PET-MAD choosing the steps, 2 runs (189 atoms): 1,519 to 6,640 s each on 16 vCPUs (Intel Xeon).", "r²SCAN+rVV10 single point on a slab in our DFT code, with a search for lower electronic states, 2 runs (184 to 189 atoms): 225 to 1,028 s each on 16 vCPUs (AMD EPYC, Intel Xeon).", "optB88-vdW single point on a slab in our DFT code, with a search for lower electronic states, 2 runs (184 to 189 atoms): 78 to 143 s each on 16 vCPUs (AMD EPYC, Intel Xeon).", "RPBE single point on a slab in our DFT code, with a search for lower electronic states, 2 runs (184 to 189 atoms): 80 to 103 s each on 16 vCPUs (Intel Xeon).", "rev-vdW-DF2 force constants of an adsorbate by finite differences in our DFT code (189 atoms): 781 s on 16 vCPUs (AMD EPYC)."]}